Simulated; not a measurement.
{"material": "amorphous Bi₂₅Ga₁₅Te₆₀ oxide", "family": "optical oxide films and glasses", "design": {"base": "Te", "second": "Ga", "second_percent": 15, "third": "Bi", "third_percent": 25, "fourth": null, "fourth_percent": 0}, "nominal_atomic_percent": {"Bi": 8.93, "Ga": 5.36, "O": 64.29, "Te": 21.43}, "method": "One cell of this glass, which learned potentials quenched from the melt and DFT then relaxed. One cell's values scatter about the glass's. Springs kept the hot anions from pairing. So fast a quench leaves more disorder than a real glass has, and the composition may really crystallise or unmix. VASP then calculated the cells in r²SCAN+rVV10 at one k-point, without spin. A cell counts as relaxed if no force is over 0.15 eV/Å. A learned potential proposes how the ions follow a strain or a field, and directions in which it slides are pinned. That can leave one cell's modulus a fifth too high. The moduli are Voigt's averages, an upper bound. Neighbours are counted within 1.32 times the cation's usual distance to its three nearest anions, and their means are over the cations. The mean bond length averages each kind of bond's median. The formation energy is from the elements' crystals and molecules, whose runs had their own cutoff and k-meshes, with no correction. The electrons' responses are plain r²SCAN's. ε∞ and the Born charges are from our DFT code, by perturbation theory on a 3×3×3 mesh, and the ions' part of κ from its r²SCAN+rVV10 forces at one k-point. For the charges and the ions' part, our DFT code first relaxed each cell's atoms and volume again, in r²SCAN+rVV10. ε∞, the other values and any relaxed structure shown are of the cells as VASP had relaxed them. The spectrum is VASP's, of independent electrons on a 2×2×2 mesh, with the empty bands raised by HSE06's shift. Tauc's line is fitted where α is 30,000 to 200,000 per cm, and no gap is given where it ends well below the cells' lowest transitions. The index is at 633 nm, from our DFT code's ε∞, with that spectrum's dispersion.", "check_against_measurements": {"summary": "Against measurements on dense films and bulk glasses of oxides and oxynitrides, this method's mean error, and its root-mean-square error in a change, were: density 1% low and 5% (45 cases); Young's modulus 18% low and 21% (29 cases); index 1% high and 3% (34 cases); dielectric constant κ 3% low and 37% (76 cases); Tauc gap 13% low and 23% (31 cases, and 1 with no value). Over amorphous materials of all sorts, they were 1% high and 2% for 50 bond lengths, and 1% high and 13% for 53 coordination numbers. No formation energy or thermal conductivity was compared. Those cases had ε∞, the Born charges and the forces from VASP, so the index and κ with our DFT code's haven't been compared with measurements.", "properties": {"density": {"bar": "met", "least_change_taken_as_resolved": "12%"}, "Young's modulus": {"bar": "missed, with an error in a change of 21% (23% among films), against a bar of 11% and 64% for predicting no change", "least_change_taken_as_resolved": "26%"}, "refractive index": {"bar": "missed, with an error in a change of 4.1% among films, against a bar of 3.5% and 19% for predicting no change", "least_change_taken_as_resolved": "7%"}, "dielectric constant κ": {"bar": "missed, with an error in a change of 37% (45% among films), against a bar of 15% and 90% for predicting no change", "least_change_taken_as_resolved": "57%"}, "Tauc gap": {"bar": "missed, with an error in a change of 23%, against a bar of 9% and 39% for predicting no change", "least_change_taken_as_resolved": "26%"}, "mean bond length": {"bar": "missed, with an error in a change of 2.7% among films, against a bar of 2% and 22% for predicting no change", "least_change_taken_as_resolved": "4%"}, "mean coordination number": {"bar": "missed, with an error in a change of 13% (15% among films), against a bar of 10% and 69% for predicting no change", "least_change_taken_as_resolved": "17%"}}}, "doubts": ["Our DFT code's relaxation rearranged it, moving an atom by 1.2 Å, so the ions' part of its κ is of a different structure from its other values."], "atoms_in_the_cell": {"Bi": 9, "Ga": 5, "O": 63, "Te": 21}, "density_g_per_cm3": 6.228, "youngs_modulus_gpa": null, "mean_coordination": 4.514, "mean_bond_length_angstrom": 2.079, "formation_energy_ev_per_atom": -1.289, "static_dielectric_constant": 21.753, "refractive_index": 2.166, "tauc_gap_ev": 3.637, "bulk_modulus_gpa": null, "shear_modulus_gpa": null, "electronic_dielectric_constant": 4.43, "hse06_gap_between_levels_at_gamma_ev": 3.735, "failures": [], "structure_from_the_learned_potential": {"cubic_cell_side_angstrom": 11.609, "positions_angstrom": {"Bi": [[10.705, 10.672, 1.622], [11.115, 2.287, 9.233], [6.969, 6.572, 10.596], [3.9, 3.795, 9.156], [8.082, 1.095, 3.594], [10.459, 5.728, 10.498], [7.258, 9.542, 2.08], [3.469, 7.48, 3.251], [8.613, 8.361, 7.885]], "Ga": [[8.812, 9.232, 10.827], [9.601, 9.652, 4.713], [3.396, 9.596, 0.537], [5.529, 0.576, 8.123], [11.048, 4.956, 7.075]], "O": [[10.752, 8.99, 8.095], [0.488, 7.217, 9.833], [11.279, 4.6, 8.87], [6.064, 0.95, 9.848], [2.149, 4.788, 10.449], [5.094, 10.401, 8.153], [6.289, 8.173, 9.004], [0.936, 3.47, 4.077], [10.741, 9.396, 10.984], [2.736, 8.159, 1.38], [3.15, 6.73, 5.912], [4.118, 0.236, 3.522], [1.658, 8.622, 3.878], [9.364, 5.68, 7.063], [6.821, 6.493, 2.911], [1.741, 2.27, 8.814], [3.15, 0.184, 9.776], [9.165, 10.793, 3.289], [9.076, 3.737, 0.643], [4.373, 5.939, 9.663], [4.091, 1.537, 7.492], [4.105, 4.201, 4.113], [8.288, 10.016, 9.204], [8.82, 10.302, 0.739], [11.386, 0.593, 7.293], [1.823, 1.834, 6.137], [6.905, 0.335, 1.737], [8.516, 4.88, 9.613], [2.469, 3.595, 1.577], [6.427, 4.694, 0.703], [0.348, 0.37, 10.346], [0.727, 1.523, 2.086], [9.228, 1.175, 5.685], [7.99, 8.533, 4.283], [8.999, 7.462, 9.941], [8.792, 10.173, 6.356], [11.454, 3.0, 11.348], [10.597, 8.058, 5.014], [2.656, 10.683, 5.508], [11.433, 10.559, 4.797], [5.922, 2.247, 3.252], [7.097, 8.583, 11.577], [6.87, 6.066, 7.774], [5.737, 6.956, 5.316], [8.524, 6.308, 0.7], [4.066, 8.909, 10.538], [10.333, 8.542, 2.32], [4.477, 3.154, 11.245], [4.835, 9.212, 4.009], [9.488, 6.032, 3.421], [2.066, 10.859, 0.551], [4.911, 10.451, 1.25], [0.503, 5.844, 5.923], [2.013, 5.86, 3.649], [6.252, 3.58, 9.115], [9.746, 1.25, 1.561], [8.599, 2.052, 9.29], [10.935, 3.142, 6.682], [4.624, 4.7, 6.986], [3.959, 5.852, 0.835], [6.686, 11.168, 4.255], [6.939, 0.749, 6.956], [6.955, 4.193, 4.964]], "Te": [[2.001, 0.851, 11.116], [4.498, 4.066, 1.282], [5.705, 9.739, 9.877], [2.914, 6.434, 10.827], [11.042, 7.153, 3.382], [1.214, 9.455, 5.514], [8.761, 0.258, 7.302], [2.334, 0.761, 7.75], [7.96, 4.966, 1.879], [11.505, 1.619, 5.687], [5.052, 0.684, 1.887], [2.095, 2.425, 3.034], [4.866, 6.582, 6.986], [7.13, 2.424, 10.387], [4.914, 10.772, 4.967], [7.962, 4.526, 7.791], [10.683, 2.887, 1.448], [0.318, 9.079, 9.549], [5.414, 3.163, 4.972], [7.619, 6.685, 4.634], [2.179, 5.057, 5.33]]}}, "structure_relaxed_by_dft": {"cubic_cell_side_angstrom": 11.641, "positions_angstrom": {"Bi": [[10.714, 10.774, 1.566], [11.147, 2.269, 9.327], [6.969, 6.595, 10.607], [3.928, 3.791, 9.173], [8.093, 1.078, 3.613], [10.441, 5.722, 10.546], [7.304, 9.602, 2.056], [3.466, 7.509, 3.272], [8.57, 8.352, 7.878]], "Ga": [[8.834, 9.27, 10.815], [9.645, 9.672, 4.706], [3.466, 9.626, 0.568], [5.564, 0.571, 8.158], [11.079, 4.952, 7.142]], "O": [[10.733, 8.926, 8.075], [0.435, 7.201, 9.846], [11.274, 4.557, 8.938], [6.102, 0.967, 9.887], [2.177, 4.81, 10.433], [5.079, 10.43, 8.205], [6.313, 8.217, 9.012], [0.968, 3.508, 4.099], [10.762, 9.407, 10.949], [2.768, 8.174, 1.366], [3.194, 6.741, 5.913], [4.093, 0.167, 3.5], [1.668, 8.691, 3.838], [9.394, 5.712, 7.149], [6.829, 6.538, 2.905], [1.762, 2.266, 8.87], [3.131, 0.173, 9.828], [9.171, 10.819, 3.274], [9.112, 3.767, 0.663], [4.4, 5.974, 9.682], [4.112, 1.547, 7.554], [4.07, 4.15, 4.11], [8.294, 10.051, 9.183], [8.836, 10.404, 0.663], [11.448, 0.596, 7.342], [1.832, 1.849, 6.197], [6.96, 0.353, 1.728], [8.509, 4.87, 9.647], [2.521, 3.632, 1.619], [6.459, 4.723, 0.668], [0.358, 0.404, 10.533], [0.743, 1.61, 2.076], [9.271, 1.133, 5.706], [8.014, 8.543, 4.333], [8.991, 7.475, 9.932], [8.817, 10.19, 6.349], [11.464, 3.07, 11.415], [10.673, 8.062, 4.917], [2.643, 10.69, 5.522], [11.461, 10.576, 4.81], [5.893, 2.194, 3.285], [7.126, 8.62, 11.59], [6.875, 6.06, 7.827], [5.796, 6.96, 5.363], [8.538, 6.332, 0.672], [4.128, 8.93, 10.587], [10.293, 8.627, 2.271], [4.499, 3.174, 11.277], [4.807, 9.196, 4.107], [9.518, 6.09, 3.343], [2.185, 10.951, 0.633], [5.009, 10.443, 1.31], [0.534, 5.879, 6.047], [1.959, 5.914, 3.711], [6.284, 3.557, 9.122], [9.793, 1.313, 1.635], [8.641, 2.05, 9.32], [10.945, 3.141, 6.71], [4.626, 4.728, 7.016], [3.972, 5.851, 0.793], [6.631, 11.168, 4.19], [6.972, 0.69, 6.968], [6.915, 4.166, 4.948]], "Te": [[2.054, 0.875, 11.198], [4.525, 4.084, 1.272], [5.733, 9.773, 9.899], [2.945, 6.441, 10.835], [11.049, 7.214, 3.25], [1.21, 9.46, 5.496], [8.792, 0.218, 7.308], [2.357, 0.775, 7.799], [7.977, 4.99, 1.847], [11.551, 1.621, 5.751], [5.101, 0.657, 1.926], [2.118, 2.461, 3.067], [4.881, 6.598, 7.004], [7.172, 2.434, 10.406], [4.875, 10.798, 4.977], [7.987, 4.548, 7.822], [10.73, 2.949, 1.488], [0.275, 9.038, 9.506], [5.387, 3.14, 4.982], [7.635, 6.706, 4.609], [2.16, 5.094, 5.367]]}}, "notes_on_the_results": {"why_null": "Values of youngs_modulus_gpa, bulk_modulus_gpa and shear_modulus_gpa that aren't known to be sound are left out."}, "run_times": ["r²SCAN response to a field in our DFT code, 8 runs (98 atoms): 33 to 41 s each on one H100.", "r²SCAN+rVV10 relaxation in our DFT code, 4 runs (98 atoms): 63 to 464 s each on 8 vCPUs (AMD EPYC, Intel Xeon).", "r²SCAN+rVV10 force constants in our DFT code, along moves proposed by the learned potential PET-MAD-S 1.6, 4 runs (98 atoms): 195 to 571 s each on 8 vCPUs (AMD EPYC, Intel Xeon)."]}